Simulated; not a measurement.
{"formula": "Ca2ScIrO6", "space_group": "C2/m", "property": "orbital make-up of the electronic states", "method": {"name": "r²SCAN, with Löwdin's projections of the states", "program": "our DFT code", "known_error": "In our tests on 61 crystals, our DFT code and VASP agreed within 0.05 eV on a centre and 1 point on a share nine times in ten, but another choice of orbitals often changes a share by 10 to 60% of itself, and typically moves a centre by 0.1 eV, or by 0.3 for an early metal's d and 0.7 for a metal's p."}, "notes": ["Our DFT code projects the states on free atoms' orbitals, made orthogonal by Löwdin's method, and our own script averages over energy, so counts and shares are approximate.", "A shell's centre is the mean energy of the middle 80% of its filled states, over all its element's atoms, and its marks are the means around their 10% and 90% points. Its count includes its share of the bonds, so a formally empty shell has one too.", "What a shell has below the lowest energy that is counted, as in the 2s bands of N, O and F, is left out, so its count can be short.", "Energies are from the Fermi level, and states are counted down to −12 eV. A shell may have gaps between its marks, so its centre is a mean and needn't be a level. Weight in a distant band can pull a mark far out, and the centre too.", "Densities of states are of both spins, and are converged to about 5%, except beside narrow peaks and in dips. Those at the Fermi level are averaged over about 0.1 eV, so beside a steep edge they take in its tail.", "The rest of the states lies in shells that aren't named, such as most elements' outer s, or in no orbital, as between the atoms. Most metals' empty p shells aren't projected on, so their neighbours' counts and shares take in part of that weight.", "The empty d shell of Ca is projected on for the shares, and not for the counts.", "The d shells of Ca and Sc are wide enough to take in part of the neighbours' states, so their weight in the filled states and at the Fermi level can be too high.", "These states are calculated without spin–orbit coupling, which would split Ir 5d.", "The remaining notes are on the crystal's structure and ground state.", "Without a U, r²SCAN can turn an insulating oxide or halide with moments into a metal.", "The magnetic orders were compared without spin–orbit coupling, which is strong on Ir, and can change which is lowest.", "r²SCAN can give a metal moments that are too large, or that the real one lacks, and can choose the wrong order."], "caution": "The crystal's structure or ground state is in some doubt; see the notes after the results.", "values": {"filled_shells": {"Sc 3d": {"electrons_per_atom": 1.3, "centre_eV": -4.2, "lower_mark_eV": -6.7, "upper_mark_eV": -1.8}, "Ir 5d": {"electrons_per_atom": 6.3, "centre_eV": -4.76, "lower_mark_eV": -6.9, "upper_mark_eV": -0.5}, "O 2p": {"electrons_per_atom": 5.1, "centre_eV": -3.8, "lower_mark_eV": -6.5, "upper_mark_eV": -1.9}}, "states_at_the_fermi_level_per_eV_per_atom": 0.28, "mean_states_per_eV_per_atom_in_ranges_from_the_fermi_level": {"−1.5 to 0 eV": 0.26, "−0.3 to 0 eV": 0.22, "0 to 0.3 eV": 0.32, "0 to 1.5 eV": 0.13}, "shares_at_the_fermi_level_percent": {"Ir 5d": 55, "O 2p": 37, "Sc 3d": 3, "Ca 3d": 2, "the rest": 3}, "states_at_the_fermi_level_per_eV_per_atom_of_its_element": {"Ca 3d": 0.034, "Sc 3d": 0.077, "Ir 5d": 1.52, "O 2p": 0.17}}, "structure": {"cell": {"a": 9.492, "b": 5.552, "c": 5.561, "beta": 125.12}, "sites": [["Ca", "4i", 0.2477, 0, 0.7283], ["Sc", "2a", 0, 0, 0], ["Ir", "2d", 0, 0.5, 0.5], ["O", "4i", 0.2602, 0, 0.1605], ["O", "8j", 0.0555, 0.2547, 0.3129]], "relaxed_in": "r²SCAN", "starting_structure": "a calculated one, made by putting other elements into a structure from the Materials Project or the Crystallography Open Database and relaxing it with the learned potential PET-OMat"}, "ground_state": {"method": "r²SCAN", "program": "our DFT code", "energy_above_hull_meV_per_atom": 21, "magnetic_order": "ferromagnetic"}, "notes_on_the_results": {"notes": ["Within 1.5 eV of the Fermi level the density of states, per eV and atom and averaged over about 0.1 eV, is highest (0.43) at −0.70 eV. It stays above half of that from −1.18 to −0.43 eV. Within 1.5 eV of the Fermi level it is lowest (0.000) at the upper end of that range.", "The remaining notes are on the crystal's structure and ground state.", "The crystal lies 21 meV per atom above another structure of this formula, one from Alexandria in space group P2_1/c.", "By the formula's charges, its Ir has four 5d electrons, and in an octahedron spin–orbit coupling usually leaves such an ion with no moment (J = 0). So the real crystal may well have no moments on Ir, and no order of them. In our tests K₂OsBr₆ and Ba₂YIrO₆ kept their moments even with the coupling, though both are really non-magnetic (Warzanowski et al., doi:10.1103/PhysRevB.108.125120, 2023; and Hammerath et al., arXiv:1707.06027, 2017)."]}, "run_times": {"this_property": ["Our DFT code, r²SCAN single point with density of states, 2 runs (10 atoms, 9×9×9 k-mesh, 17×17×17 k-mesh for the density of states, spin-polarised): 87 to 90 s each on 16 vCPUs (AMD EPYC).", "Of these, the runs added for the analysis of the shells (methods run: r²SCAN) used 24 vCPU-minutes.", "Of these, the runs added for the analysis of the Fermi level (methods run: r²SCAN) used 23 vCPU-minutes.", "A calculation may also rest on runs that weren't added for it."]}}